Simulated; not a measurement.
{"formula": "HfS2Cl2", "space_group": "C2/m", "property": "band gap", "method": {"name": "HSE06, without phonons or spin–orbit coupling, but for the values that name the coupling", "program": "dft", "known_error": "In our tests on 150 semiconductors to which it gave 1 to 4 eV, HSE06 missed the measured gap by 0.3 eV on average, and was up to about 1 eV too narrow in ionic ones."}, "notes": ["HSE06's band edges were sought on its k-mesh, at points where the ground state's bands lie at or near their edges, and where its own levels pointed to a narrower gap. So a place that symmetry doesn't fix is usually taken from those bands, and is only rough.", "The change that spin–orbit coupling makes to the gap is from HSE06 made self-consistent with it.", "Coordinates of k are in the reciprocal axes of the conventional cell."], "structure": {"cell": {"a": 6.326, "b": 11.797, "c": 6.592, "beta": 111.3}, "sites": [["Hf", "4g", 0, 0.1431, 0], ["S", "4i", 0.1431, 0, 0.3237], ["S", "4i", 0.3308, 0, 0.1235], ["Cl", "8j", 0.2265, 0.213, 0.76]], "relaxed_in": "r²SCAN+rVV10", "starting_structure": "a calculated one from the Open Quantum Materials Database"}, "values": {"band_gap_eV": 2.55, "gap_type": "direct", "valence_top_at": "near k = (0.53, 0, −0.58)", "conduction_bottom_at": "near k = (0.53, 0, −0.58)", "least_direct_gap_eV": 2.55, "band_gap_with_spin_orbit_eV": 2.55, "least_direct_gap_with_spin_orbit_eV": 2.55}, "ground_state": {"method": "r²SCAN+rVV10", "program": "dft", "energy_above_hull_meV_per_atom": 12, "band_gap_eV": 1.85, "band_gap_with_spin_orbit_eV": 1.85, "magnetic_order": "none"}, "notes_on_the_results": {"notes": ["The valence bands are as high at a point near k = (0.4, 0, −0.43), to within 0.01 eV."]}, "run_times": {"this_property": ["HSE06 single point with band energies, 2 runs (10 atoms): 12 s (3×3×3 k-mesh, bands at 2 k-points) and 14 s (40 k-points, bands at 5 k-points) on 16 vCPUs (AMD EPYC).", "HSE06+SOC single point with band energies (10 atoms, 3×3×3 k-mesh, bands at 2 k-points): 47 s on 16 vCPUs (AMD EPYC).", "Together these used 19 vCPU-minutes."]}}